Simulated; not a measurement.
{"material": "amorphous Si₀.₈Be₀.₂O₁.₈ on GaAs", "family": "amorphous insulators on silicon, germanium and other cubic channels", "design": {"channel": "GaAs", "host": "Si", "guest": "Be", "share": 0.2, "nitrogen": 0}, "what": "one periodic stack of amorphous Si₀.₈Be₀.₂O₁.₈ and GaAs(001), with two interfaces", "formula": "Be11Ga48As40O111Si44", "method": "A stack is periodic, with two abrupt interfaces on GaAs(001), and has no native oxide, interlayer, hydrogen or fixed charge. Both of the channel's faces end in Ga. The insulator has just enough extra anions to take the electrons of the faces' cut bonds. The insulator was melted and quenched between the faces by the learned potential PET-MAD, with every mass set to 25 u, under restraints that keep the channel whole, its back bonds free of anions, the anions apart and the film unpolarised. Then r²SCAN relaxed it for up to about eight steps at one k-point, with the channel's inner planes held, and lined up the two sides by the potentials at their atoms. The insulator's edges are medians over 6 cells of the glass alone, which PET-MAD quenched and r²SCAN relaxed. They are from PBE0 with 1/ε∞ of exact exchange, in one snapshot of PET-MAD's zero-point and 300 K vibrations. The channel's edges are HSE06's at r²SCAN's lattice, with the valence edge raised as spin–orbit coupling raises r²SCAN's. The code is our DFT code, but for the channel's lattice and spin–orbit shift and the glass's ε∞, which are VASP's.", "check_against_measurements": {"summary": "This method failed its check, against internal photoemission from one group on 12 channels and photoemission from seven groups on silicon. Between channels, a change in the insulator's conduction edge over the channel's valence edge was 0.68 eV off (root mean square), where 0.5 was allowed and predicting no change gives 0.70. A change of insulator was 0.69 eV off for electrons, against 0.64, and 0.87 for holes, against 0.92. Without silica, both were about twice as far off as predicting no change. Against internal photoemission, the conduction edges of insulators other than silica lay 0.5 eV too low on silicon, on average, and 0.5 eV too high on germanium. Barriers for holes were 0.7 eV too high on average, and Al₂O₃'s and HfO₂'s on silicon 0.9 to 2.3 eV too high. Nine of the alloy channels weren't compared, SiGe among them. The channel's gap, which the barrier for electrons subtracts, is unchecked, as are the density, the permittivity and the bonds.", "properties": {}}, "caveats": ["The potential feels no long-range field, and it sets where the ions near the interface end up, and so the interface's dipole. Melting eight pairs again in r²SCAN moved their mean barriers by up to 0.7 eV, and the standard errors leave that out.", "A stack has a gap if r²SCAN gives it over 0.3 eV at its one k-point. The others are averaged in, and the mean is unsound if they are the majority.", "By our own rule, a cell is partly crystallised if its cations' strongest Bragg peak is over half a perfect crystal's. Glassy ones have 0.15 to 0.4 of it, and some lie between.", "The hybrid's gaps of these glasses can miss those of real films by about 2 eV either way. Silica's is 9.9 eV against a measured 8.9 (Afanas'ev and Stesmans, 2000)."], "this_stack": {"electron_barrier_ev": 4.645, "hole_barrier_ev": 3.414, "r2scan_gap_at_one_k_point_ev": 1.548}, "mean_of_all_stacks": {"electron_barrier_ev": 4.207, "hole_barrier_ev": 3.854, "percent_with_a_gap": 90.0}, "partly_crystallised": false, "strongest_bragg_peak_of_the_cations": 0.213, "mean_atom_of_the_channel_faces": {"bonds_to_insulator_anions": 1.875, "bonds_to_insulator_cations": 0.25, "bonds_along_the_face": 0.0, "share_with_under_four_bonds": 0.125}, "largest_force_left_ev_angstrom": 0.193, "quench_ps": 13.8, "structure_from_learned_potential": {"lattice_angstrom": [[11.336, 0.0, 0.0], [0.0, 11.336, 0.0], [0.0, 0.0, 33.891]], "sites_fractional": [["Ga", 0.9704, 0.9669, 0.4182], ["Ga", 0.2566, 0.2908, 0.4149], ["Ga", 0.0049, 0.5132, 0.4018], ["Ga", 0.2347, 0.7022, 0.4271], ["Ga", 0.5007, 0.0326, 0.418], ["Ga", 0.7256, 0.2554, 0.4216], ["Ga", 0.4867, 0.4765, 0.4153], ["Ga", 0.7418, 0.7717, 0.4174], ["As", 0.1208, 0.3733, 0.3665], ["As", 0.3574, 0.1299, 0.3771], ["As", 0.1276, 0.8595, 0.3839], ["As", 0.3773, 0.6271, 0.3783], ["As", 0.627, 0.375, 0.3729], ["As", 0.8693, 0.1275, 0.3827], ["As", 0.6175, 0.8921, 0.3767], ["As", 0.86, 0.6379, 0.3743], ["Ga", 0.9933, 0.2407, 0.3333], ["Ga", 0.2463, 0.9946, 0.3364], ["Ga", 0.0008, 0.7527, 0.3347], ["Ga", 0.2552, 0.5056, 0.3329], ["Ga", 0.4951, 0.2468, 0.335], ["Ga", 0.751, 0.0045, 0.3349], ["Ga", 0.4992, 0.7538, 0.3357], ["Ga", 0.7488, 0.4992, 0.3329], ["As", 0.125, 0.125, 0.2927], ["As", 0.375, 0.375, 0.2927], ["As", 0.125, 0.625, 0.2927], ["As", 0.375, 0.875, 0.2927], ["As", 0.625, 0.125, 0.2927], ["As", 0.875, 0.375, 0.2927], ["As", 0.625, 0.625, 0.2927], ["As", 0.875, 0.875, 0.2927], ["Ga", 0.0, 0.0, 0.2509], ["Ga", 0.25, 0.25, 0.2509], ["Ga", 0.0, 0.5, 0.2509], ["Ga", 0.25, 0.75, 0.2509], ["Ga", 0.5, 0.0, 0.2509], ["Ga", 0.75, 0.25, 0.2509], ["Ga", 0.5, 0.5, 0.2509], ["Ga", 0.75, 0.75, 0.2509], ["As", 0.125, 0.375, 0.2091], ["As", 0.375, 0.125, 0.2091], ["As", 0.125, 0.875, 0.2091], ["As", 0.375, 0.625, 0.2091], ["As", 0.625, 0.375, 0.2091], ["As", 0.875, 0.125, 0.2091], ["As", 0.625, 0.875, 0.2091], ["As", 0.875, 0.625, 0.2091], ["Ga", 0.0, 0.25, 0.1672], ["Ga", 0.25, 0.0, 0.1672], ["Ga", 0.0, 0.75, 0.1672], ["Ga", 0.25, 0.5, 0.1672], ["Ga", 0.5, 0.25, 0.1672], ["Ga", 0.75, 0.0, 0.1672], ["Ga", 0.5, 0.75, 0.1672], ["Ga", 0.75, 0.5, 0.1672], ["As", 0.125, 0.125, 0.1254], ["As", 0.375, 0.375, 0.1254], ["As", 0.125, 0.625, 0.1254], ["As", 0.375, 0.875, 0.1254], ["As", 0.625, 0.125, 0.1254], ["As", 0.875, 0.375, 0.1254], ["As", 0.625, 0.625, 0.1254], ["As", 0.875, 0.875, 0.1254], ["Ga", 0.0099, 0.993, 0.0817], ["Ga", 0.2533, 0.2519, 0.0824], ["Ga", 0.0019, 0.5009, 0.0832], ["Ga", 0.2544, 0.7474, 0.0827], ["Ga", 0.4997, 0.9999, 0.0858], ["Ga", 0.7501, 0.2517, 0.0841], ["Ga", 0.5074, 0.4968, 0.0792], ["Ga", 0.7605, 0.7393, 0.0827], ["As", 0.146, 0.3996, 0.0438], ["As", 0.3915, 0.1336, 0.0436], ["As", 0.1427, 0.8712, 0.0379], ["As", 0.3749, 0.6241, 0.0388], ["As", 0.6481, 0.3757, 0.0358], ["As", 0.8768, 0.1244, 0.0467], ["As", 0.6332, 0.8756, 0.05], ["As", 0.8899, 0.6185, 0.0357], ["Ga", 0.0139, 0.26, 0.0171], ["Ga", 0.3014, 0.9891, 0.0015], ["Ga", 0.0478, 0.7144, 0.9936], ["Ga", 0.2152, 0.5688, 0.9891], ["Ga", 0.5432, 0.2238, 0.998], ["Ga", 0.7359, 0.0117, 0.0063], ["Ga", 0.506, 0.7647, 0.0075], ["Ga", 0.8115, 0.462, 0.9883], ["O", 0.6994, 0.7352, 0.7878], ["O", 0.0036, 0.41, 0.7389], ["O", 0.9063, 0.3945, 0.6702], ["O", 0.3169, 0.823, 0.7453], ["O", 0.9733, 0.4461, 0.4538], ["O", 0.6149, 0.5135, 0.7968], ["O", 0.0232, 0.5511, 0.5785], ["O", 0.2498, 0.8876, 0.6128], ["O", 0.9403, 0.557, 0.8837], ["O", 0.7821, 0.3244, 0.4654], ["O", 0.9489, 0.9833, 0.5691], ["Si", 0.0068, 0.3168, 0.9281], ["Be", 0.2571, 0.7652, 0.6439], ["O", 0.2517, 0.0374, 0.7231], ["O", 0.1748, 0.6951, 0.5461], ["Be", 0.3125, 0.0119, 0.9139], ["Si", 0.7909, 0.811, 0.8139], ["Be", 0.0938, 0.6384, 0.5115], ["Si", 0.3401, 0.6763, 0.757], ["Si", 0.9269, 0.8253, 0.4888], ["Si", 0.0089, 0.9457, 0.7818], ["O", 0.7259, 0.2672, 0.6428], ["Si", 0.9366, 0.4387, 0.5719], ["O", 0.446, 0.917, 0.984], ["O", 0.0817, 0.1498, 0.5289], ["Si", 0.5046, 0.5863, 0.5486], ["O", 0.0073, 0.2034, 0.6981], ["Si", 0.1013, 0.0881, 0.9578], ["O", 0.6261, 0.6175, 0.5255], ["Si", 0.2445, 0.4519, 0.9066], ["Si", 0.0154, 0.3448, 0.6962], ["O", 0.136, 0.3821, 0.6743], ["O", 0.7108, 0.1037, 0.8729], ["Si", 0.4301, 0.251, 0.9153], ["O", 0.614, 0.9339, 0.9159], ["O", 0.8981, 0.3374, 0.8984], ["Si", 0.6098, 0.1906, 0.8541], ["O", 0.6942, 0.4848, 0.6638], ["Be", 0.4553, 0.8958, 0.7374], ["O", 0.7783, 0.4988, 0.9381], ["O", 0.3146, 0.2578, 0.7019], ["Si", 0.083, 0.1912, 0.7964], ["O", 0.8225, 0.6876, 0.6717], ["O", 0.1842, 0.2237, 0.7648], ["O", 0.4839, 0.9201, 0.6953], ["O", 0.4858, 0.4464, 0.5517], ["O", 0.8874, 0.4475, 0.5262], ["O", 0.3927, 0.6312, 0.523], ["O", 0.2759, 0.2524, 0.6268], ["O", 0.4624, 0.0265, 0.4705], ["Si", 0.5014, 0.7365, 0.6287], ["O", 0.5512, 0.5197, 0.461], ["O", 0.1362, 0.5133, 0.5069], ["Si", 0.706, 0.4185, 0.8162], ["O", 0.6571, 0.0929, 0.5127], ["O", 0.5495, 0.7444, 0.9561], ["O", 0.6656, 0.3008, 0.5476], ["Be", 0.169, 0.942, 0.645], ["Si", 0.9768, 0.6254, 0.8437], ["O", 0.3151, 0.6018, 0.719], ["O", 0.8641, 0.1857, 0.5314], ["O", 0.5486, 0.268, 0.8882], ["O", 0.7148, 0.1056, 0.5861], ["O", 0.3217, 0.0748, 0.5741], ["Si", 0.2993, 0.7361, 0.5219], ["O", 0.8465, 0.9317, 0.9056], ["O", 0.5114, 0.8774, 0.6209], ["O", 0.6459, 0.1152, 0.9809], ["O", 0.9449, 0.3419, 0.9732], ["O", 0.0101, 0.3071, 0.8078], ["O", 0.3835, 0.7013, 0.6529], ["Be", 0.9844, 0.2292, 0.5448], ["O", 0.3911, 0.8866, 0.9138], ["Si", 0.2356, 0.6436, 0.8412], ["Si", 0.442, 0.0532, 0.7955], ["O", 0.8427, 0.8232, 0.5275], ["Si", 0.7369, 0.1288, 0.6322], ["Si", 0.0958, 0.6683, 0.5887], ["O", 0.4582, 0.2914, 0.96], ["O", 0.7418, 0.4689, 0.8595], ["O", 0.7864, 0.8409, 0.6057], ["O", 0.6461, 0.735, 0.4572], ["O", 0.9977, 0.772, 0.5862], ["O", 0.9967, 0.9553, 0.49], ["Si", 0.2773, 0.9416, 0.5696], ["Si", 0.8346, 0.4673, 0.8956], ["O", 0.1583, 0.9374, 0.5431], ["O", 0.5073, 0.9492, 0.7733], ["O", 0.1461, 0.557, 0.4312], ["O", 0.6601, 0.2853, 0.8221], ["Be", 0.3463, 0.5764, 0.6765], ["O", 0.7162, 0.8893, 0.8448], ["O", 0.3566, 0.8482, 0.5445], ["O", 0.9787, 0.7709, 0.949], ["Be", 0.9672, 0.0344, 0.6125], ["O", 0.1014, 0.6901, 0.8483], ["Si", 0.8845, 0.8461, 0.573], ["Si", 0.6471, 0.6079, 0.4785], ["Si", 0.196, 0.0063, 0.8374], ["O", 0.5084, 0.6566, 0.5895], ["O", 0.1229, 0.1542, 0.9991], ["O", 0.0614, 0.1852, 0.9252], ["Si", 0.956, 0.4177, 0.7835], ["O", 0.472, 0.2414, 0.585], ["Be", 0.3113, 0.8429, 0.8814], ["Si", 0.8491, 0.4387, 0.4812], ["O", 0.3501, 0.4556, 0.6583], ["O", 0.8741, 0.7201, 0.837], ["O", 0.3158, 0.0023, 0.8119], ["O", 0.2259, 0.9549, 0.8802], ["O", 0.1126, 0.4073, 0.9201], ["Be", 0.761, 0.7638, 0.641], ["O", 0.8659, 0.8545, 0.4447], ["O", 0.8026, 0.8894, 0.9805], ["O", 0.2272, 0.0181, 0.953], ["Si", 0.271, 0.3418, 0.6654], ["O", 0.9984, 0.0882, 0.7781], ["Si", 0.7048, 0.615, 0.6824], ["Si", 0.732, 0.1732, 0.5443], ["O", 0.6507, 0.0425, 0.6567], ["Si", 0.5472, 0.1326, 0.4856], ["Si", 0.3725, 0.166, 0.6077], ["O", 0.879, 0.8896, 0.7861], ["Si", 0.5077, 0.8715, 0.9397], ["O", 0.241, 0.5175, 0.8641], ["O", 0.9954, 0.9963, 0.9605], ["O", 0.5182, 0.1064, 0.8311], ["O", 0.7802, 0.5582, 0.4695], ["O", 0.4293, 0.0856, 0.6421], ["O", 0.2572, 0.755, 0.4767], ["O", 0.4819, 0.2438, 0.5066], ["O", 0.1984, 0.8548, 0.6789], ["Si", 0.2094, 0.9012, 0.7241], ["O", 0.387, 0.1194, 0.9099], ["O", 0.8755, 0.0922, 0.64], ["Si", 0.7891, 0.3961, 0.6441], ["O", 0.0954, 0.9205, 0.8188], ["O", 0.4074, 0.1588, 0.7646], ["O", 0.2857, 0.535, 0.943], ["O", 0.6545, 0.6099, 0.7261], ["O", 0.6248, 0.7085, 0.6531], ["Si", 0.1195, 0.4507, 0.4666], ["Si", 0.5231, 0.311, 0.5476], ["O", 0.1742, 0.6709, 0.6263], ["Si", 0.0484, 0.0172, 0.5311], ["O", 0.4792, 0.6843, 0.7689], ["O", 0.0068, 0.7114, 0.4874], ["O", 0.167, 0.3214, 0.4587], ["O", 0.3903, 0.3598, 0.427], ["O", 0.3263, 0.7352, 0.8588], ["Si", 0.6126, 0.6347, 0.7712], ["Be", 0.9915, 0.1142, 0.6675], ["O", 0.072, 0.0317, 0.6406], ["O", 0.0048, 0.3182, 0.5767], ["O", 0.9916, 0.5383, 0.8058], ["O", 0.1433, 0.1394, 0.8365], ["Si", 0.5191, 0.9817, 0.6552], ["O", 0.0801, 0.8906, 0.7439], ["O", 0.8138, 0.4113, 0.785], ["Si", 0.9043, 0.8925, 0.9476], ["O", 0.3294, 0.3414, 0.8995], ["Si", 0.29, 0.1708, 0.738], ["Si", 0.7207, 0.9657, 0.8854], ["O", 0.261, 0.6335, 0.7938], ["O", 0.8226, 0.4482, 0.6009], ["O", 0.6043, 0.1594, 0.44]]}, "structure_after_r2scan": {"lattice_angstrom": [[11.336, 0.0, 0.0], [0.0, 11.336, 0.0], [0.0, 0.0, 33.891]], "sites_fractional": [["Ga", 0.9621, 0.9614, 0.4187], ["Ga", 0.2513, 0.2854, 0.4147], ["Ga", 0.9958, 0.5047, 0.401], ["Ga", 0.223, 0.6949, 0.4273], ["Ga", 0.492, 0.0255, 0.4152], ["Ga", 0.7168, 0.2445, 0.4206], ["Ga", 0.4822, 0.4717, 0.4148], ["Ga", 0.7328, 0.7646, 0.4165], ["As", 0.1167, 0.3693, 0.3659], ["As", 0.3513, 0.1268, 0.3757], ["As", 0.1217, 0.8563, 0.3847], ["As", 0.3725, 0.6251, 0.3794], ["As", 0.624, 0.3718, 0.3727], ["As", 0.8648, 0.1219, 0.3825], ["As", 0.6124, 0.8874, 0.3759], ["As", 0.8548, 0.6339, 0.3743], ["Ga", 0.9889, 0.236, 0.3332], ["Ga", 0.2418, 0.99, 0.336], ["Ga", 0.9973, 0.7491, 0.335], ["Ga", 0.2529, 0.5034, 0.3335], ["Ga", 0.492, 0.2442, 0.3349], ["Ga", 0.7481, 0.0005, 0.3347], ["Ga", 0.4952, 0.7493, 0.3355], ["Ga", 0.7459, 0.4955, 0.3327], ["As", 0.125, 0.125, 0.2927], ["As", 0.375, 0.375, 0.2927], ["As", 0.125, 0.625, 0.2927], ["As", 0.375, 0.875, 0.2927], ["As", 0.625, 0.125, 0.2927], ["As", 0.875, 0.375, 0.2927], ["As", 0.625, 0.625, 0.2927], ["As", 0.875, 0.875, 0.2927], ["Ga", 0.0, 0.0, 0.2509], ["Ga", 0.25, 0.25, 0.2509], ["Ga", 0.0, 0.5, 0.2509], ["Ga", 0.25, 0.75, 0.2509], ["Ga", 0.5, 0.0, 0.2509], ["Ga", 0.75, 0.25, 0.2509], ["Ga", 0.5, 0.5, 0.2509], ["Ga", 0.75, 0.75, 0.2509], ["As", 0.125, 0.375, 0.2091], ["As", 0.375, 0.125, 0.2091], ["As", 0.125, 0.875, 0.2091], ["As", 0.375, 0.625, 0.2091], ["As", 0.625, 0.375, 0.2091], ["As", 0.875, 0.125, 0.2091], ["As", 0.625, 0.875, 0.2091], ["As", 0.875, 0.625, 0.2091], ["Ga", 0.0, 0.25, 0.1672], ["Ga", 0.25, 0.0, 0.1672], ["Ga", 0.0, 0.75, 0.1672], ["Ga", 0.25, 0.5, 0.1672], ["Ga", 0.5, 0.25, 0.1672], ["Ga", 0.75, 0.0, 0.1672], ["Ga", 0.5, 0.75, 0.1672], ["Ga", 0.75, 0.5, 0.1672], ["As", 0.125, 0.125, 0.1254], ["As", 0.375, 0.375, 0.1254], ["As", 0.125, 0.625, 0.1254], ["As", 0.375, 0.875, 0.1254], ["As", 0.625, 0.125, 0.1254], ["As", 0.875, 0.375, 0.1254], ["As", 0.625, 0.625, 0.1254], ["As", 0.875, 0.875, 0.1254], ["Ga", 0.0061, 0.9965, 0.083], ["Ga", 0.2557, 0.2478, 0.0833], ["Ga", 0.0003, 0.5074, 0.0824], ["Ga", 0.2477, 0.7474, 0.0828], ["Ga", 0.4974, 0.0009, 0.0852], ["Ga", 0.7475, 0.2532, 0.0844], ["Ga", 0.5116, 0.4938, 0.0809], ["Ga", 0.7555, 0.7418, 0.0833], ["As", 0.1424, 0.3908, 0.0436], ["As", 0.3837, 0.1269, 0.0417], ["As", 0.1299, 0.8721, 0.038], ["As", 0.3818, 0.6233, 0.0408], ["As", 0.642, 0.3706, 0.035], ["As", 0.8707, 0.1237, 0.0471], ["As", 0.6279, 0.8747, 0.0482], ["As", 0.8714, 0.6132, 0.0343], ["Ga", 0.0039, 0.2573, 0.0157], ["Ga", 0.285, 0.9864, 0.9995], ["Ga", 0.9691, 0.7723, 0.9992], ["Ga", 0.2742, 0.4954, 0.9962], ["Ga", 0.5338, 0.218, 0.9969], ["Ga", 0.7329, 0.0117, 0.006], ["Ga", 0.5005, 0.7663, 0.0054], ["Ga", 0.797, 0.4508, 0.9851], ["O", 0.6786, 0.7262, 0.7839], ["O", 0.973, 0.4007, 0.7345], ["O", 0.8805, 0.3828, 0.6662], ["O", 0.2949, 0.8127, 0.7445], ["O", 0.9658, 0.4321, 0.4522], ["O", 0.5915, 0.5078, 0.7961], ["O", 0.0185, 0.5175, 0.5805], ["O", 0.2309, 0.8754, 0.6119], ["O", 0.9105, 0.549, 0.8788], ["O", 0.7743, 0.3103, 0.4646], ["O", 0.9384, 0.9596, 0.5695], ["Si", 0.9985, 0.3246, 0.9268], ["Be", 0.2341, 0.7539, 0.6426], ["O", 0.2303, 0.028, 0.7213], ["O", 0.1665, 0.6786, 0.5481], ["Be", 0.2915, 0.0091, 0.9136], ["Si", 0.766, 0.8048, 0.8104], ["Be", 0.0992, 0.6453, 0.5052], ["Si", 0.3202, 0.6656, 0.754], ["Si", 0.9127, 0.8198, 0.4875], ["Si", 0.9832, 0.9401, 0.7802], ["O", 0.7069, 0.251, 0.6369], ["Si", 0.9193, 0.418, 0.5725], ["O", 0.4274, 0.9106, 0.9822], ["O", 0.0679, 0.1364, 0.5336], ["Si", 0.4991, 0.572, 0.5482], ["O", 0.9818, 0.1928, 0.6957], ["Si", 0.0885, 0.0921, 0.9552], ["O", 0.6198, 0.6075, 0.5255], ["Si", 0.2302, 0.4543, 0.907], ["Si", 0.9894, 0.3334, 0.6921], ["O", 0.1114, 0.3685, 0.6705], ["O", 0.6774, 0.0976, 0.8683], ["Si", 0.4079, 0.2492, 0.918], ["O", 0.5865, 0.9303, 0.9131], ["O", 0.8869, 0.3294, 0.8978], ["Si", 0.5712, 0.1835, 0.8523], ["O", 0.6666, 0.4669, 0.6603], ["Be", 0.4344, 0.8855, 0.7374], ["O", 0.7578, 0.4866, 0.9352], ["O", 0.2912, 0.2478, 0.6989], ["Si", 0.0563, 0.1874, 0.7927], ["O", 0.8034, 0.663, 0.6689], ["O", 0.1576, 0.2175, 0.7611], ["O", 0.4659, 0.9076, 0.6952], ["O", 0.4846, 0.4317, 0.5512], ["O", 0.8852, 0.4215, 0.5251], ["O", 0.3865, 0.6158, 0.5227], ["O", 0.2573, 0.2396, 0.6238], ["O", 0.4445, 0.0177, 0.4669], ["Si", 0.483, 0.7236, 0.6278], ["O", 0.5451, 0.5096, 0.4612], ["O", 0.1227, 0.5122, 0.5055], ["Si", 0.6755, 0.403, 0.8131], ["O", 0.6382, 0.0714, 0.5104], ["O", 0.5312, 0.7398, 0.9534], ["O", 0.6556, 0.2763, 0.5467], ["Be", 0.1526, 0.9325, 0.6443], ["Si", 0.9475, 0.6159, 0.8385], ["O", 0.2925, 0.5921, 0.716], ["O", 0.849, 0.1543, 0.5287], ["O", 0.5215, 0.261, 0.8887], ["O", 0.698, 0.078, 0.5838], ["O", 0.3083, 0.0597, 0.5728], ["Si", 0.2901, 0.717, 0.5244], ["O", 0.8135, 0.9287, 0.9033], ["O", 0.4923, 0.8645, 0.6205], ["O", 0.6403, 0.1117, 0.9797], ["O", 0.9368, 0.3438, 0.9724], ["O", 0.9833, 0.3033, 0.8041], ["O", 0.3614, 0.6884, 0.65], ["Be", 0.9606, 0.2068, 0.5466], ["O", 0.3639, 0.8789, 0.9122], ["Si", 0.2168, 0.6395, 0.8379], ["Si", 0.4086, 0.0474, 0.7941], ["O", 0.8231, 0.8152, 0.5247], ["Si", 0.7182, 0.1106, 0.6296], ["Si", 0.0783, 0.6436, 0.5875], ["O", 0.4425, 0.2987, 0.962], ["O", 0.719, 0.4427, 0.857], ["O", 0.7724, 0.8214, 0.6046], ["O", 0.6417, 0.7232, 0.4569], ["O", 0.973, 0.7373, 0.5792], ["O", 0.9829, 0.949, 0.4898], ["Si", 0.263, 0.9268, 0.5686], ["Si", 0.8132, 0.4535, 0.8923], ["O", 0.1473, 0.9217, 0.5406], ["O", 0.4798, 0.9442, 0.7736], ["O", 0.1359, 0.5496, 0.4299], ["O", 0.6136, 0.276, 0.8186], ["Be", 0.3222, 0.5652, 0.6736], ["O", 0.688, 0.881, 0.8415], ["O", 0.3462, 0.8326, 0.545], ["O", 0.9757, 0.7851, 0.9451], ["Be", 0.9489, 0.0142, 0.6124], ["O", 0.0777, 0.668, 0.8427], ["Si", 0.8671, 0.8252, 0.5706], ["Si", 0.6426, 0.5966, 0.4786], ["Si", 0.1654, 0.0056, 0.8349], ["O", 0.4974, 0.6424, 0.5892], ["O", 0.1065, 0.144, 0.9989], ["O", 0.0719, 0.2025, 0.9255], ["Si", 0.9215, 0.4072, 0.7785], ["O", 0.4579, 0.2265, 0.5839], ["Be", 0.2844, 0.8475, 0.878], ["Si", 0.8431, 0.4233, 0.4805], ["O", 0.3254, 0.4448, 0.6552], ["O", 0.8527, 0.7203, 0.8349], ["O", 0.2788, 0.9958, 0.8067], ["O", 0.2056, 0.964, 0.8782], ["O", 0.0922, 0.4273, 0.9183], ["Be", 0.7442, 0.7437, 0.6393], ["O", 0.8553, 0.8506, 0.443], ["O", 0.8196, 0.8862, 0.9833], ["O", 0.2032, 0.0056, 0.9519], ["Si", 0.2475, 0.3302, 0.662], ["O", 0.973, 0.0821, 0.7753], ["Si", 0.6836, 0.5953, 0.6799], ["Si", 0.7166, 0.1463, 0.5423], ["O", 0.6308, 0.0295, 0.6556], ["Si", 0.5319, 0.1196, 0.4835], ["Si", 0.3563, 0.1526, 0.6062], ["O", 0.8519, 0.8856, 0.7828], ["Si", 0.4825, 0.8652, 0.937], ["O", 0.2427, 0.5257, 0.8663], ["O", 0.9695, 0.0189, 0.9499], ["O", 0.4706, 0.1001, 0.8333], ["O", 0.7749, 0.5445, 0.4706], ["O", 0.4094, 0.0728, 0.6415], ["O", 0.2303, 0.7258, 0.4805], ["O", 0.4704, 0.2316, 0.5052], ["O", 0.1785, 0.8447, 0.6783], ["Si", 0.1883, 0.8917, 0.7232], ["O", 0.3698, 0.1149, 0.9188], ["O", 0.8553, 0.0725, 0.6388], ["Si", 0.7644, 0.3823, 0.6396], ["O", 0.0606, 0.9183, 0.8201], ["O", 0.3809, 0.1539, 0.763], ["O", 0.2769, 0.5285, 0.9456], ["O", 0.6368, 0.589, 0.7242], ["O", 0.6041, 0.695, 0.6533], ["Si", 0.1108, 0.4448, 0.4661], ["Si", 0.5139, 0.2942, 0.5468], ["O", 0.1465, 0.6612, 0.6271], ["Si", 0.0354, 0.0032, 0.5319], ["O", 0.4605, 0.6774, 0.7643], ["O", 0.9952, 0.7086, 0.4854], ["O", 0.1678, 0.3189, 0.4594], ["O", 0.3919, 0.3467, 0.422], ["O", 0.2936, 0.7477, 0.8519], ["Si", 0.5922, 0.624, 0.768], ["Be", 0.9698, 0.1021, 0.6655], ["O", 0.0543, 0.02, 0.64], ["O", 0.9654, 0.2889, 0.5814], ["O", 0.9462, 0.5323, 0.7997], ["O", 0.1151, 0.1392, 0.8337], ["Si", 0.4995, 0.9688, 0.6548], ["O", 0.0605, 0.8818, 0.7444], ["O", 0.7802, 0.387, 0.7811], ["Si", 0.893, 0.9017, 0.9412], ["O", 0.3009, 0.3325, 0.9023], ["Si", 0.2649, 0.1631, 0.7354], ["Si", 0.6896, 0.9603, 0.8811], ["O", 0.247, 0.6163, 0.7915], ["O", 0.7987, 0.4429, 0.5975], ["O", 0.5937, 0.1491, 0.4385]]}, "definitions": "The barrier for holes is the channel's valence edge less the insulator's, and that for electrons is the insulator's conduction edge less the channel's. By our own rule, the glass's valence edge passes over one filled level for every 20 anions, which in oxides usually puts it 0.2 to 0.7 eV under the highest, and with nitrogen can put it further. Its conduction edge passes over up to as many empty levels that are spread over fewer than ten atoms.", "run_times": ["r²SCAN and HSE06 on the channel's crystal in our DFT code (8 atoms): 46 s on 16 vCPUs (Intel Xeon).", "melt, quench and vibrations of the glass with PET-MAD, 6 runs (126 atoms): 2,245 to 2,468 s each on 4 vCPUs (AMD EPYC).", "r²SCAN relaxation of the glass in our DFT code, 6 runs (126 atoms): 110 to 371 s each on 16 vCPUs (AMD EPYC).", "levels of the glass in our DFT code, once with HSE06 and twice with dielectric-dependent PBE0, 6 runs (126 atoms): 200 to 376 s each on 16 vCPUs (AMD EPYC, Intel Xeon).", "melt and quench of the insulator on the channel with PET-MAD, 10 runs (254 atoms): 1,290 to 2,238 s each on 16 vCPUs (AMD EPYC).", "r²SCAN relaxation of the stack in our DFT code, 10 runs (254 atoms): 212 to 750 s each on 16 vCPUs (AMD EPYC, Intel Xeon)."]}